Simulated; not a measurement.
{"subject": "Diffusion of one Mo adatom on Ta(110) with Pd in a quarter of its top layer", "series": ["Adatoms on Ta(110) with Pd in a quarter of its top layer, in which the adatom changes", "Mo adatoms on Ta(110), with a solute in a quarter of its top layer, in which the solute changes"], "substrate": "The cell has Pd₄Ta₆₀ and one adatom, in 11.41 × 11.41 Å at 109°, and is 22.5 Å high. It was cut from the bcc crystal (a = 3.294 Å in r²SCAN+rVV10), with close-packed rows along x, and its lowest 32 atoms are held. The added element's arrangement is a chosen model, p(2×2), and wasn't compared with others, such as mixed, clustered or misfitted ones. The clean slab was relaxed in each semilocal method, also from one random shake, which found nothing lower by over 0.02 eV. No other reconstruction was tried, whatever the real face does.", "method": {"r²SCAN+rVV10": "Plane-wave PAW in the DFT code, with a cutoff of 450 eV (the middle of a smooth one), 3 × 3 k-points centred on Γ, Gaussian smearing of 0.15 eV extrapolated to zero, and a dipole correction. Spin is collinear, with a free moment. Each site and saddle is converged to 0.03 eV/Å on DFT's own forces, and each saddle's DFT curvature along its path is negative or nearly zero, unless a doubt says otherwise. Forces had an SCF tolerance of 1e-6 eV an atom, which is looser than the default. Each energy had the default, and the program's search for lower electronic states.", "PBEsol": "Converged in the same way at its own lattice constant (-0.4%), with a cutoff of 420 eV. Its points began at r²SCAN+rVV10's, and it had no search of its own for other sites or paths.", "RPBE": "Converged in the same way at its own lattice constant (+1.4%), with a cutoff of 420 eV. Its points began at r²SCAN+rVV10's, and it had no search of its own for other sites or paths.", "search": "The learned potential PET-MAD-S v1.6.0 and then PET-OMAD-S v1.0.0, corrected to this case's 32 r²SCAN+rVV10 points, proposed the structures. From 13 unlike places it found 2 sites and traced 5 paths between sites, and 2 exchanges with one surface atom, of which DFT followed the lowest if it came within about 0.6 eV of the hops. Every energy here is DFT's, but which sites a saddle joins, and the stability of each point in other directions, rest on that corrected potential.", "left_out": "The energies have no zero-point or thermal part, and no spin–orbit coupling. The cell is neutral, and the surface has no defects but those named."}, "known_errors": ["No measurement on a strained, capped, alloyed or partly covered metal was compared. Against 87 measured barriers on flat faces, mostly of metals, r²SCAN+rVV10's median error is 26% (0.08 eV), more often too high than too low, which misses our mark of 20%. Between cases that share an adatom or a substrate and differ by over 0.1 eV, it has the right order in 169 of 186 pairs, with a mean error of 47% of the mean difference. The measurements have errors too, and those of different laboratories sometimes differ severalfold. On the 67 that all three have, the median errors are 25% in r²SCAN+rVV10, 26% in PBEsol and 19% in RPBE.", "Against 26 measured adsorption energies of metal atoms, nearly all on metals, r²SCAN+rVV10's median error is 26% (0.53 eV; always guessing the measured median gives 15%), and it binds too strongly in 21. That misses our mark of 10%.", "A harder search from other starts, begun on another potential, was made for 24 random cases of this sort. It changed none of 31 barriers by over 0.03 eV, and 2 more had a value in only one of the searches. Rearranged structures are only met by chance, and it met one over 0.1 eV below the usual search's lowest in 1 of those cases. In one its lowest site was 1.6 eV (20%) higher.", "In 15 random cases on flat metals, two more layers with a finer k-mesh and more vacuum changed barriers by a mean of 0.01 eV (2% of their mean size) and at most 0.03 eV, and adsorption energies by a mean of 0.04 eV (1% or less of their mean size) and at most 0.14 eV. In 1 case the larger cell gave no barrier. In one more the two cells' lowest sites were unlike structures, 2.8 eV apart.", "In 11 random cases on flat metals, a wider cell changed barriers by a mean of 0.01 eV (3% of their mean size) and at most 0.07 eV, and adsorption energies by a mean of 0.04 eV (1% of their mean size) and at most 0.11 eV. In one more the two cells' lowest sites were unlike structures, 1.1 eV apart."], "meanings": "An adsorption energy is from the clean slab and the free atom, and is negative where the atom binds. A barrier for hopping is the highest saddle on the lowest route that was found from the adatom's lowest site to a copy of it, less that site's energy. A structure counts as rearranged, and not as a site, if an atom of the slab has left its place, or if the adatom lies over 2 Å below where it would touch the slab from above (by covalent radii). In an exchange the adatom takes a surface atom's place, and that atom becomes the adatom. Its barrier also counts from the lowest site.", "energies_eV": {"barrier for hopping, in the easiest direction": {"r²SCAN+rVV10": 1.161, "PBEsol": 1.143, "RPBE": 1.019}, "barrier for exchange with a surface atom": {"r²SCAN+rVV10": 1.078, "PBEsol": 1.068, "RPBE": 0.994}, "adsorption energy": {"r²SCAN+rVV10": -4.552, "PBEsol": -5.541, "RPBE": -4.308}, "energy after an exchange, from the adatom's lowest site": {"r²SCAN+rVV10": -1.364}}, "agreement_between_methods": ["The barrier for hopping spans 0.142 eV among these 3 methods, or 13% of their mean size.", "The adsorption energy spans 1.233 eV among these 3 methods, or 26% of their mean size.", "Of the easiest hop and exchange, exchange is lower in r²SCAN+rVV10, PBEsol and RPBE.", "They agree on the sign of each energy that more than one of them gives."], "rates_per_second": {"about": "At 25, 100, 250 and 400 °C, for crossing one copy of that saddle from the site that its barrier counts from, by transition-state theory with no tunnelling or recrossing. Every method takes r²SCAN+rVV10's prefactors, which treat the adatom alone, on a held slab, as a quantum harmonic oscillator. The prefactors haven't been checked against measurements, and an error of 0.1 eV in a barrier changes a rate 49-fold at 25 °C and 5.6-fold at 400 °C.", "hopping, in the easiest direction": {"prefactor": "6.2e12, 6.1e12, 6.1e12, 6.1e12 (from vibrations of 3.9, 4.5 and 5.7 THz at the site, and 3.2 and 5.2 THz across the saddle)", "r²SCAN+rVV10": "1.5e-7, 1.3e-3, 4.0e1, 1.2e4", "PBEsol": "3.0e-7, 2.2e-3, 5.9e1, 1.7e4", "RPBE": "3.7e-5, 1.1e-1, 9.3e2, 1.4e5", "fastest_over_slowest": "2.5e2, 83, 23, 12"}, "exchange with a surface atom": {"prefactor": "6.2e12, 6.1e12, 6.1e12, 6.1e12 (assumed to be that for hopping in the easiest direction, so these rates may be tenfold off or more)", "r²SCAN+rVV10": "3.7e-6, 1.7e-2, 2.5e2, 5.1e4", "PBEsol": "5.5e-6, 2.3e-2, 3.1e2, 6.1e4", "RPBE": "9.8e-5, 2.3e-1, 1.6e3, 2.2e5", "fastest_over_slowest": "26, 14, 6.4, 4.3"}}, "routes_in_r²SCAN+rVV10": {"barrier for hopping, in the easiest direction": "Routes of this height span the whole plane. On the corrected potential one of them has 2 moves, of 2.9 and 2.8 Å, and advances by (1.9, -5.4) Å.", "barrier for exchange with a surface atom": "On the corrected potential the Pd atom that is pushed out ends 3.4 Å from where the adatom was."}, "sites_and_saddles_in_r²SCAN+rVV10": {"lowest site": {"place": "a long bridge (the lattice's own site)", "nearest_neighbours_A": "1 Ta at 2.42, 1 Pd at 2.53, 2 Ta at 2.59", "height_over_the_clean_slab's_outermost_atom_A": 1.37, "most_displaced_atom_of_the_slab": "Ta, by 0.40 Å", "adatom's_Bader_charge_e": -0.33, "adatom's_Hirshfeld_moment_muB": 0.0, "change_in_the_work_function_eV": -0.23, "atoms_around_the_adatom_A": "Mo 0.00 0.00 0.00; Ta -1.14 -1.61 -1.41; Pd 1.20 1.70 -1.44; Ta -1.83 1.27 -1.32; Ta 1.81 -1.30 -1.32; Ta 0.03 0.05 -3.46"}, "saddle of the hop": {"energy_over_the_lowest_site_eV": 1.161, "place": "a short bridge", "nearest_neighbours_A": "1 Ta at 2.39, 1 Ta at 2.42", "height_over_the_clean_slab's_outermost_atom_A": 1.85, "most_displaced_atom_of_the_slab": "Ta, by 0.14 Å", "adatom's_Bader_charge_e": -0.31, "adatom's_Hirshfeld_moment_muB": 1.27, "cell's_moment_muB": 1.16, "change_in_the_work_function_eV": -0.31, "adatom's_rough_share_of_the_motion_along_the_path": 0.9, "atoms_around_the_adatom_A": "Mo 0.00 0.00 0.00; Ta -0.54 1.39 -1.87; Ta 0.51 -1.43 -1.88; Ta 2.26 1.22 -1.75; Pd -2.37 -1.35 -1.93; Ta -3.36 1.31 -1.81; Pd 3.36 -1.41 -1.95"}, "saddle of the exchange": {"energy_over_the_lowest_site_eV": 1.078, "nearest_neighbours_A": "1 Ta at 2.43, 1 Pd at 2.48, 1 Ta at 2.51, 1 Ta at 2.52, 1 Ta at 2.71", "height_over_the_clean_slab's_outermost_atom_A": 0.58, "most_displaced_atom_of_the_slab": "Pd, by 1.28 Å, with its neighbours 1 Mo at 2.48, 1 Ta at 2.56, 1 Ta at 2.57, 1 Ta at 2.63, 1 Ta at 2.73 Å", "adatom's_Bader_charge_e": -0.53, "adatom's_Hirshfeld_moment_muB": 0.0, "change_in_the_work_function_eV": 0.13, "adatom's_rough_share_of_the_motion_along_the_path": 0.36, "atoms_around_the_adatom_A": "Mo 0.00 0.00 0.00; Ta -1.38 -1.95 -0.43; Pd 1.42 2.03 -0.06; Ta 1.59 -1.87 -0.53; Ta -2.30 0.88 -0.53; Ta -0.24 -0.33 -2.68; Ta 2.65 -0.22 -2.68; Ta -1.10 2.43 -2.68; Ta 3.84 1.32 -0.54; Ta -0.05 4.07 -0.54; Ta 1.78 2.53 -2.72; Ta 0.72 -2.98 -2.82; Ta -3.05 -0.31 -2.82"}, "end of the exchange": {"energy_over_the_lowest_site_eV": -1.364, "nearest_neighbours_A": "1 Pd at 2.60, 1 Ta at 2.71, 2 Ta at 2.73, 1 Ta at 2.77, 1 Ta at 2.78, 1 Ta at 2.79, 3 Ta at 3.21", "height_over_the_clean_slab's_outermost_atom_A": -0.02, "most_displaced_atom_of_the_slab": "Pd, by 2.61 Å, with its neighbours 1 Ta at 2.55, 1 Mo at 2.60, 1 Ta at 2.83, 1 Ta at 2.87 Å", "place": "in the place of the atom that it pushed out", "adatom's_Bader_charge_e": -0.49, "adatom's_Hirshfeld_moment_muB": 0.0, "change_in_the_work_function_eV": -0.09, "atoms_around_the_adatom_A": "Mo 0.00 0.00 0.00; Pd 0.99 1.46 1.92; Ta -0.90 -1.28 -2.22; Ta -2.73 0.05 0.03; Ta 0.96 -2.56 0.03; Ta 1.00 1.41 -2.17; Ta 2.77 0.15 0.08; Ta -0.79 2.67 0.08; Ta -1.85 -2.62 0.02; Ta 1.96 -1.28 -2.19; Ta -1.86 1.43 -2.20; Ta 2.02 2.87 0.05"}, "other site 1": {"energy_over_the_lowest_site_eV": 0.469, "place": "a long bridge (the lattice's own site)", "nearest_neighbours_A": "2 Ta at 2.44, 1 Pd at 2.75, 1 Ta at 2.84", "height_over_the_clean_slab's_outermost_atom_A": 1.63, "most_displaced_atom_of_the_slab": "Ta, by 0.14 Å", "adatom's_Bader_charge_e": -0.32, "adatom's_Hirshfeld_moment_muB": 0.0, "change_in_the_work_function_eV": -0.29, "atoms_around_the_adatom_A": "Mo 0.00 0.00 0.00; Ta -0.92 -1.52 -1.67; Ta 1.12 1.38 -1.67; Pd -1.80 1.27 -1.64; Ta 1.95 -1.38 -1.53; Ta 0.10 -0.07 -3.92"}}, "clean_surface": {"work_function_eV": {"r²SCAN+rVV10": 4.55, "PBEsol": 4.51, "RPBE": 4.25}, "top_layer's_d_band_centre_from_the_Fermi_level_eV": {"r²SCAN+rVV10": {"Pd": -3.0, "Ta": 1.03}}}, "free_atom": {"moment_muB": {"r²SCAN+rVV10": 6.0, "PBEsol": 6.0, "RPBE": 6.0}}, "run_times": ["r²SCAN+rVV10 relaxation of a bulk metal in the DFT code (1 atoms): 12 s on 8 vCPUs (AMD EPYC).", "r²SCAN+rVV10 relaxation of a clean slab (64 atoms): 932 s on 16 vCPUs (AMD EPYC).", "search for sites and paths on the learned potential PET-MAD-S v1.6.0 (65 atoms): 267 s on 8 vCPUs (AMD EPYC).", "r²SCAN+rVV10 single points that steer the search in the DFT code, 6 runs (65 atoms): 687 to 1,323 s each on 16 vCPUs (AMD EPYC, Intel Xeon, Intel Xeon 6975P-C).", "search for sites and paths on the learned potential PET-OMAD-S v1.0.0, corrected to the DFT points so far, 4 runs (65 atoms): 165 to 339 s each on 8 vCPUs (AMD EPYC, Intel Xeon).", "r²SCAN+rVV10 points that settle a minimum, and its search for lower states, in the DFT code, 3 runs (65 atoms): 1,649 to 2,577 s each on 16 vCPUs (AMD EPYC, Intel Xeon).", "r²SCAN+rVV10 points that settle a saddle, and its search for lower states, in the DFT code, 3 runs (65 atoms): 1,839 to 2,468 s each on 16 vCPUs (AMD EPYC, Intel Xeon 6975P-C).", "r²SCAN+rVV10 single point of a clean slab, with the search for lower states, in the DFT code (64 atoms): 1,003 s on 16 vCPUs (AMD EPYC).", "r²SCAN+rVV10 states of a free atom in the DFT code (1 atoms): 25 s on 8 vCPUs (AMD EPYC).", "r²SCAN+rVV10 single points for the adatom's vibrations in the DFT code, 2 runs (65 atoms): 899 to 1,655 s each on 16 vCPUs (AMD EPYC 9755, Intel Xeon).", "PBEsol relaxation of a bulk metal in the DFT code (1 atoms): 8 s on 8 vCPUs (AMD EPYC).", "PBEsol relaxation of a clean slab, 2 runs (64 atoms): 44 to 1,097 s each on 16 vCPUs (AMD EPYC, Intel Xeon).", "PBEsol single point of a clean slab, with the search for lower states, in the DFT code (64 atoms): 699 s on 16 vCPUs (Intel Xeon 6975P-C).", "PBEsol states of a free atom in the DFT code (1 atoms): 10 s on 8 vCPUs (AMD EPYC).", "PBEsol points that settle a minimum, and its search for lower states, in the DFT code (65 atoms): 1,161 s on 16 vCPUs (AMD EPYC 9755).", "PBEsol points that settle a saddle, and its search for lower states, in the DFT code, 3 runs (65 atoms): 1,051 to 1,318 s each on 16 vCPUs (AMD EPYC, Intel Xeon, Intel Xeon 6975P-C).", "RPBE relaxation of a bulk metal in the DFT code (1 atoms): 9 s on 8 vCPUs (AMD EPYC).", "RPBE relaxation of a clean slab, 2 runs (64 atoms): 64 to 651 s each on 16 vCPUs (Intel Xeon).", "RPBE single point of a clean slab, with the search for lower states, in the DFT code (64 atoms): 567 s on 16 vCPUs (AMD EPYC).", "RPBE states of a free atom in the DFT code (1 atoms): 9 s on 8 vCPUs (AMD EPYC).", "RPBE points that settle a minimum, and its search for lower states, in the DFT code (65 atoms): 1,177 s on 16 vCPUs (Intel Xeon).", "RPBE points that settle a saddle, and its search for lower states, in the DFT code, 3 runs (65 atoms): 1,202 to 3,077 s each on 16 vCPUs (AMD EPYC, Intel Xeon 6975P-C, Intel Xeon Platinum 8375C)."]}